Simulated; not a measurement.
{"formula": "Tb3YN4", "space_group": "Cmmm", "property": "relaxed structure and formation energy", "method": {"name": "r²SCAN", "program": "our DFT code", "known_error": "On compounds of trivalent lanthanides with 4f in the core in our tests, it missed measured volumes by 1.5% and five formation enthalpies by 0.1 eV per atom on average. Its competing phases and elements may have used any of our builds. Put on one zero, their energies agreed within 0.13 meV per atom in nine of ten, but about one magnetic run in fifty ended in another state."}, "notes": ["A learned potential took the relaxation's first steps, and DFT finished it. No distortion of lower symmetry was looked for, except any that an order of spins or orbitals brings, so the crystal may be unstable against one.", "The hull is built from a list of measured and predicted phases of these elements, in the same method. Most of those were relaxed by a learned potential and then loosely by DFT, which in a few left the potential's cell as it was.", "A label such as Tb1 counts that element's sites, in the structure's order.", "Our list of phases has no other structure of this formula, so none was compared.", "Tb is calculated as trivalent, with its 4f electrons held in the core, so their moment and levels are left out. Its PAW file is pslibrary's, regenerated with an added f projector that was set by agreement with VASP.", "Holding 4f in the core leaves false steps in formation energy from one lanthanide to the next. The energy above the hull mostly cancels these steps. A frozen 4f shell overstates the lanthanides' contraction. In our r²SCAN tests against measured cells, insulators' volumes were typically 2% too large with Pr or Nd and 1 to 2% too small with Dy to Tm, against 0.5% too large with Y, La or Lu."], "caution": "Some of these results are doubtful; see the notes after them.", "structure": {"cell": {"a": 6.956, "b": 9.838, "c": 3.478}, "sites": [["Tb", "2a", 0, 0, 0], ["Tb", "4f", 0.25, 0.25, 0.5], ["Y", "2b", 0.5, 0, 0], ["N", "4h", 0.2508, 0, 0.5], ["N", "4i", 0, 0.2504, 0]], "relaxed_in": "r²SCAN", "before_relaxation": {"source": "a calculated one from the Alexandria database", "space_group": "Cmmm", "cell": {"a": 6.987, "b": 9.876, "c": 3.494}, "sites": [["Tb", "2a", 0, 0, 0], ["Tb", "4f", 0.25, 0.25, 0.5], ["Y", "2b", 0.5, 0, 0], ["N", "4h", 0.2504, 0, 0.5], ["N", "4i", 0, 0.2502, 0]]}}, "values": {"formation_energy_eV_per_atom": -1.943, "energy_above_hull_meV_per_atom": 0, "band_gap_eV": 0.38, "gap_is_direct": true, "least_direct_gap_eV": 0.38, "density_g_per_cm3": 8.67, "volume_Å3_per_atom": 14.88, "magnetic_order_without_4f_moments": "none", "dimensions_of_bonding": 3, "is_polar": false, "nearest_neighbours_Å": {"Tb–N": 2.46, "Y–N": 2.46}, "neighbours": {"Tb1": "6 N at 2.46 Å, 10 Tb at 3.48 Å and 2 Y at 3.48 Å [TbN₆ octahedron]", "Tb2": "6 N at 2.46 Å, 8 Tb at 3.48 Å and 4 Y at 3.48 Å [TbN₆ octahedron]", "Y": "6 N at 2.46 Å, 2 Y at 3.48 Å and 10 Tb at 3.48 Å [YN₆ octahedron]", "N1": "2 Y at 2.46 Å and 4 Tb at 2.46 Å", "N2": "1 Y at 2.46 Å and 5 Tb at 2.46 Å"}, "lowest_mixture_of_other_formulas": [{"formula": "Tb5YN6", "space_group": "C2/m", "share_of_atoms": 0.875, "formation_energy_eV_per_atom": -1.942, "structure_is_from": "Alexandria"}, {"formula": "TbY5N6", "space_group": "C2/m", "share_of_atoms": 0.125, "formation_energy_eV_per_atom": -1.955, "structure_is_from": "Alexandria"}], "energy_above_that_mixture_meV_per_atom": 0}, "notes_on_the_results": {"notes": ["With a gap as narrow as this crystal's, r²SCAN can put the wrong valley lowest, as it does in Ge.", "Through its 6 N, Tb1 shares edges with 10 Tb and 2 Y, and corners with 6 Y. Through its 6 N, Tb2 shares edges with 8 Tb and 4 Y, and corners with 6 Tb (Tb–N–Tb 180°). Through its 6 N, Y shares edges with 10 Tb and 2 Y, and corners with 6 Tb.", "The formation energy is relative to hcp Tb (taken without spin, though weak 5d moments would lower that metal by about 20 meV per atom in r²SCAN with 4f frozen), hcp Y (ferromagnetic in r²SCAN, unlike the real metal; the moments lower that metal by about 40 meV per Y atom) and N₂ molecules.", "No moments survive from a start with parallel spins.", "The band gap is direct, at Γ.", "In r²SCAN, a gap as narrow as this crystal's is often half the real one, or less."]}, "run_times": {"relaxation_and_ground_state": ["The learned potential PET-OMat, first guess at the structure, which DFT may not use (8 atoms): 9 s on 4 vCPUs (AMD EPYC).", "Our DFT code, r²SCAN single point, 5 runs (8 atoms): from 7 s (96 k-points, light settings) to 19 s (384 k-points) on 4 vCPUs (Intel Xeon), summing to 62 s.", "Our DFT code, r²SCAN relaxation (8 atoms, 144 k-points, 7 steps): 18 s on 4 vCPUs (Intel Xeon).", "Our DFT code, r²SCAN single point with band energies, 2 runs (8 atoms, 225 k-points): 14 s (bands at 8 k-points) and 16 s (bands at 168 k-points) on 4 vCPUs (Intel Xeon).", "Together these used 7.9 vCPU-minutes."]}}